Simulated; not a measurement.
{"material": "amorphous Co₆₁Ni₂₉Ta₁₀", "nominal_atomic_percent": {"Co": 61.0, "Ni": 29.0, "Ta": 10.0}, "how_its_cells_were_made": "The learned potential PET-OMat-S 1.0 cooled 4 melts of about 100 atoms (starting temperature 1900 to 2000 K) at 15 to 47 K/ps, with its pressure corrected to DFT's, to 45% of their starting temperature, and then to 300 K in a few ps. VASP, in r²SCAN at one k-point, with collinear spin from a ferromagnetic start, then relaxed each glass's atoms and volume at 0 K. So fast a quench leaves more disorder than a real glass has, and the composition may really crystallise or unmix.", "cell": "Number 1 of 3. One cell's values scatter about the glass's.", "atoms_in_the_cell": {"Co": 60, "Ni": 29, "Ta": 10}, "structure": {"method": "A learned potential's quench, relaxed in r²SCAN by VASP.", "cubic_cell_side_angstrom": 10.456, "positions_angstrom": {"Co": [[5.81, 1.64, 1.2], [3.13, 5.23, 1.32], [6.76, 6.31, 8.6], [4.42, 2.4, 4.04], [5.46, 2.21, 7.06], [8.98, 0.8, 3.25], [3.08, 9.31, 10.29], [0.53, 6.43, 8.46], [4.04, 7.53, 1.0], [5.35, 8.31, 2.88], [1.84, 2.9, 0.63], [5.34, 4.24, 8.39], [5.81, 4.25, 0.54], [7.54, 7.53, 2.5], [4.33, 4.12, 5.97], [8.97, 7.68, 4.34], [5.49, 5.98, 2.27], [7.49, 3.36, 7.52], [6.45, 5.28, 6.49], [0.34, 3.96, 4.56], [5.59, 9.96, 7.1], [1.7, 7.76, 1.53], [9.12, 9.99, 9.06], [8.64, 4.45, 5.71], [7.08, 5.66, 4.15], [0.12, 8.23, 10.38], [4.09, 3.12, 1.86], [6.9, 8.91, 8.91], [7.72, 4.37, 9.7], [1.02, 5.79, 0.39], [8.29, 8.59, 0.41], [9.63, 9.14, 2.42], [2.55, 1.48, 2.67], [9.86, 0.44, 7.09], [7.29, 10.02, 2.11], [10.12, 4.34, 1.74], [4.03, 2.92, 10.0], [2.46, 4.68, 9.31], [9.06, 6.15, 10.28], [2.46, 2.79, 5.29], [9.04, 5.29, 7.84], [4.95, 0.2, 2.92], [3.58, 0.79, 6.82], [3.31, 2.98, 7.79], [1.89, 7.42, 6.71], [4.94, 0.35, 9.14], [9.84, 6.93, 1.88], [7.82, 5.23, 1.72], [6.22, 3.74, 2.77], [6.27, 2.37, 9.4], [9.79, 2.87, 7.16], [6.79, 1.55, 3.37], [4.12, 4.7, 3.63], [2.09, 3.66, 3.04], [3.7, 0.85, 0.83], [9.59, 9.88, 4.97], [7.25, 0.78, 7.91], [8.13, 6.86, 6.28], [8.04, 9.26, 6.86], [9.37, 5.56, 3.65]], "Ni": [[2.51, 7.23, 9.39], [3.09, 0.45, 4.59], [0.19, 2.17, 2.42], [7.18, 0.35, 10.28], [5.42, 9.46, 0.7], [10.45, 6.14, 5.77], [4.5, 5.82, 9.91], [0.95, 10.42, 3.51], [3.32, 7.0, 3.22], [1.53, 9.84, 5.98], [5.53, 0.7, 5.19], [8.89, 7.65, 8.53], [5.95, 7.75, 6.77], [6.46, 3.36, 5.09], [2.66, 1.01, 9.14], [3.02, 9.39, 2.58], [3.44, 9.0, 7.7], [10.16, 8.34, 6.63], [0.38, 1.35, 9.4], [1.23, 5.8, 2.91], [6.48, 7.03, 0.35], [1.41, 1.65, 7.17], [8.57, 3.28, 3.59], [4.88, 8.0, 9.17], [2.43, 5.64, 5.1], [4.98, 6.46, 4.9], [0.22, 1.65, 5.04], [9.32, 0.5, 0.78], [8.67, 2.03, 9.26]], "Ta": [[1.06, 7.98, 4.21], [1.2, 0.07, 0.96], [6.95, 9.22, 4.59], [1.34, 4.41, 7.01], [1.13, 9.43, 8.44], [3.93, 8.67, 5.18], [10.36, 3.85, 9.59], [8.1, 1.54, 5.61], [8.16, 2.63, 1.2], [3.96, 6.26, 7.38]]}}, "density": {"method": "The volume that VASP's r²SCAN gave after the learned potential's quench.", "known_error": "Against 31 measured amorphous metals it was 3% high on average, and its root-mean-square error in a change was 9%.", "g_per_cm3": 10.2}}